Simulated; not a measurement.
{"formula": "SrMnO2Br", "space_group": "Cmcm", "property": "refractive index and optical absorption", "method": {"name": "r²SCAN+U by independent particles, moved to HSE06's gap, without excitons, local fields, phonons or spin–orbit coupling", "program": "dft", "known_error": "We have no test on magnets, and in our tests on 54 other crystals with direct gaps over 1.2 eV, it missed the refractive index measured below the gap by 3% on average."}, "notes": ["In a magnet one shift for all transitions is crude, and those within an ion's own shell, which colour many such crystals, are missing.", "The onsets share the error of HSE06's gap. In our tests on 44 magnetic insulators of 3d metals, HSE06 missed the measured gap, mostly an edge of absorption, by 0.7 eV on average, and was usually too wide.", "The remaining notes are on the crystal's structure and ground state.", "In our tests on oxides, the gap in r²SCAN with a U missed measured ones by 0.5 eV on average, and was about as often too wide as too narrow.", "r²SCAN+U can choose the wrong magnetic order, or give one to a crystal that really has none."], "caution": "Some of these results are doubtful; see the notes after them.", "values": {"refractive_index_at_long_wavelengths": 1.85, "electronic_permittivity": 3.41, "refractive_index_at_589_nm": 1.88, "refractive_index_at_589_nm_by_polarisation": {"along a": 1.9, "along b": 1.77, "along c": 1.97}, "birefringence_at_long_wavelengths": 0.179, "birefringence_at_589_nm": 0.196, "abbe_number": 33, "onset_of_direct_absorption_at_1_per_μm_eV": 4.96, "onset_above_band_gap_eV": 0.08, "onset_of_direct_absorption_at_10_per_μm_eV": 5.5, "direct_absorption_at_589_nm_per_μm": 0, "efficiency_of_an_ideal_solar_cell_0.5_μm_thick_by_direct_absorption_percent": 0.0}, "structure": {"cell": {"a": 5.764, "b": 12.438, "c": 5.478}, "sites": [["Sr", "4c", 0, 0.1136, 0.25], ["Mn", "4c", 0, 0.4921, 0.25], ["O", "8e", 0.2755, 0, 0], ["Br", "4c", 0, 0.7432, 0.25]], "relaxed_in": "r²SCAN+U (U = 1.7 eV on Mn)", "starting_structure": "a calculated one from the Alexandria database"}, "ground_state": {"method": "r²SCAN+U", "program": "dft", "energy_above_hull_meV_per_atom": 0, "magnetic_order": "antiferromagnetic"}, "notes_on_the_results": {"notes": ["Every transition is moved up by 1.42 eV, which makes the least direct gap 4.90 eV, as in HSE06. The band gap in HSE06 is 4.88 eV, and without phonons nothing is absorbed between the two.", "The transition across r²SCAN+U's least direct gap is weak: its Kane energy 2|p|²/m is 0.02 eV, as a mean over polarisations (0.02 along a, 0.00 along b and 0.04 along c). Several states lie at each end, and the Kane energy is summed over those at one end. The first transition at that point whose mean Kane energy is 1 eV or more lies 0.96 eV higher.", "Some polarisation reaches 1 per μm at 4.91 eV, and at 5.22 eV all of them do, a spread of 0.31 eV. By axis, it is first reached at 5.18 eV along a, 5.07 eV along b and 4.91 eV along c. In between, the strongest absorption falls back to 0.80 per μm, at 5.04 eV.", "Up to 12 eV, the mean ε₂, smoothed by 0.1 eV, has peaks of 3.8 at 6.2 eV, 2.9 at 6.9 eV, 3.2 at 8.3 eV and 5.6 at 9.3 eV.", "The order of its spins splits polarisations that the given structure makes alike, so the spread of the onsets is unsure, and the birefringence may owe something to that order."]}, "run_times": {"this_property": ["HSE06 single point with band energies (20 atoms, 18 k-points, bands at 8 k-points, spin-polarised): 40 s on 16 vCPUs (AMD EPYC).", "r²SCAN+U single point with independent-particle optics (20 atoms, 120 k-points, 60-point k-mesh for the optics, 204 bands, k·p interpolation between the k-points, spin-polarised): 63 s on 16 vCPUs (AMD EPYC).", "r²SCAN+U single point with independent-particle optics (20 atoms, 120 k-points, 1 k-point for the optics, 76 empty bands, spin-polarised): 28 s on 16 vCPUs (AMD EPYC).", "Together these used 35 vCPU-minutes."]}}